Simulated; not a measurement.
{"material": "amorphous Zr₉₃Nb₇ oxide", "family": "optical oxide films and glasses", "design": {"base": "Zr", "second": "Nb", "second_percent": 7, "third": null, "third_percent": 0, "fourth": null, "fourth_percent": 0}, "nominal_atomic_percent": {"Nb": 2.31, "O": 67.05, "Zr": 30.64}, "method": "One cell of this glass, which learned potentials quenched from the melt and DFT then relaxed. One cell's values scatter about the glass's. Springs kept the hot anions from pairing. So fast a quench leaves more disorder than a real glass has, and the composition may really crystallise or unmix. VASP then calculated the cells in r²SCAN+rVV10 at one k-point, without spin. A cell counts as relaxed if no force is over 0.15 eV/Å. A learned potential proposes how the ions follow a strain or a field, and directions in which it slides are pinned. That can leave one cell's modulus a fifth too high. The moduli are Voigt's averages, an upper bound. Neighbours are counted within 1.32 times the cation's usual distance to its three nearest anions, and their means are over the cations. The mean bond length averages each kind of bond's median. The formation energy is from the elements' crystals and molecules, whose runs had their own cutoff and k-meshes, with no correction. The electrons' responses are plain r²SCAN's. The spectrum is of independent electrons on a finer mesh, with the empty bands raised by HSE06's shift. Tauc's line is fitted where α is 30,000 to 200,000 per cm, and no gap is given where it ends well below the cells' lowest transitions. The index is at 633 nm, from ε∞ in a finite field, with that spectrum's dispersion.", "check_against_measurements": {"summary": "Against measurements on dense films and bulk glasses of oxides and oxynitrides, this method's mean error, and its root-mean-square error in a change, were: density 1% low and 5% (45 cases); Young's modulus 18% low and 21% (29 cases); index 1% high and 3% (34 cases); dielectric constant κ 3% low and 37% (76 cases); Tauc gap 13% low and 23% (31 cases, and 1 with no value). Over amorphous materials of all sorts, they were 1% high and 2% for 50 bond lengths, and 1% high and 13% for 53 coordination numbers. No formation energy or thermal conductivity was compared.", "properties": {"density": {"bar": "met", "least_change_taken_as_resolved": "12%"}, "Young's modulus": {"bar": "missed, with an error in a change of 21% (23% among films), against a bar of 11% and 64% for predicting no change", "least_change_taken_as_resolved": "26%"}, "refractive index": {"bar": "missed, with an error in a change of 4.1% among films, against a bar of 3.5% and 19% for predicting no change", "least_change_taken_as_resolved": "7%"}, "dielectric constant κ": {"bar": "missed, with an error in a change of 37% (45% among films), against a bar of 15% and 90% for predicting no change", "least_change_taken_as_resolved": "57%"}, "Tauc gap": {"bar": "missed, with an error in a change of 23%, against a bar of 9% and 39% for predicting no change", "least_change_taken_as_resolved": "26%"}, "mean bond length": {"bar": "missed, with an error in a change of 2.7% among films, against a bar of 2% and 22% for predicting no change", "least_change_taken_as_resolved": "4%"}, "mean coordination number": {"bar": "missed, with an error in a change of 13% (15% among films), against a bar of 10% and 69% for predicting no change", "least_change_taken_as_resolved": "17%"}}}, "known_limit": "In the comparison with measurements, five of nine films with much La or Zr had a calculated κ of 1.6 to 1.8 times the measured one, though two of LaLuO₃ had a third too little. So a rise in κ that comes from adding either may not be real.", "atoms_in_the_cell": {"Nb": 4, "O": 68, "Zr": 29}, "density_g_per_cm3": 5.461, "youngs_modulus_gpa": 139.913, "mean_coordination": 6.515, "mean_bond_length_angstrom": 2.116, "formation_energy_ev_per_atom": -3.564, "bulk_modulus_gpa": 124.984, "shear_modulus_gpa": 53.263, "failures": [], "structure_from_the_learned_potential": {"cubic_cell_side_angstrom": 10.786, "positions_angstrom": {"Nb": [[4.35, 2.279, 4.135], [7.435, 3.998, 0.82], [0.43, 2.739, 10.175], [7.405, 7.602, 6.736]], "O": [[5.781, 4.228, 1.479], [6.281, 7.532, 10.596], [1.737, 7.732, 1.226], [0.514, 7.07, 8.372], [8.875, 9.245, 10.429], [7.165, 3.42, 7.003], [1.12, 2.943, 8.065], [4.107, 9.527, 9.543], [9.614, 2.302, 9.469], [4.85, 6.237, 5.32], [3.034, 0.097, 7.633], [4.124, 2.253, 8.62], [4.701, 8.785, 4.142], [4.231, 9.323, 1.38], [10.313, 5.776, 2.588], [1.543, 3.552, 5.497], [9.952, 4.098, 4.684], [10.371, 6.59, 5.017], [4.208, 4.042, 3.634], [7.659, 5.761, 6.349], [7.765, 2.132, 0.565], [0.803, 9.343, 9.818], [7.616, 7.752, 4.675], [4.214, 3.18, 6.064], [3.346, 3.274, 0.457], [9.925, 0.457, 0.791], [5.677, 8.246, 6.946], [8.44, 3.766, 2.459], [2.969, 8.35, 6.602], [2.44, 2.027, 2.996], [1.856, 6.079, 6.257], [4.337, 6.853, 2.2], [7.014, 1.084, 8.479], [7.619, 6.384, 2.257], [9.077, 1.689, 6.561], [8.342, 5.346, 10.568], [8.103, 7.025, 8.526], [0.877, 4.726, 10.115], [4.676, 0.997, 0.19], [1.965, 7.121, 3.928], [6.531, 3.86, 9.67], [5.423, 0.211, 6.74], [9.475, 8.628, 2.18], [6.628, 10.432, 10.482], [3.273, 7.348, 8.928], [0.618, 9.295, 7.159], [6.746, 5.158, 4.085], [6.188, 2.37, 4.74], [10.14, 7.273, 0.041], [2.243, 9.596, 4.539], [10.377, 9.466, 4.656], [3.286, 0.982, 5.185], [10.739, 3.011, 1.163], [10.27, 1.181, 3.694], [5.526, 5.36, 7.841], [4.785, 1.038, 2.743], [4.038, 5.678, 10.674], [7.957, 10.584, 5.393], [6.785, 8.775, 2.355], [7.723, 0.375, 2.608], [9.51, 10.535, 8.392], [0.789, 1.11, 6.054], [9.857, 4.55, 7.654], [1.65, 10.33, 2.107], [8.957, 8.644, 6.849], [1.911, 4.98, 2.373], [3.065, 4.768, 8.1], [1.629, 1.294, 10.393]], "Zr": [[7.82, 4.904, 8.386], [1.033, 5.239, 8.066], [1.373, 0.631, 4.027], [3.853, 6.491, 7.098], [3.81, 4.804, 1.749], [9.889, 10.591, 6.375], [5.103, 0.435, 9.021], [9.248, 1.869, 2.161], [5.9, 4.434, 5.749], [0.953, 8.038, 5.502], [8.761, 5.6, 3.91], [4.395, 7.751, 10.717], [0.075, 9.393, 0.915], [8.38, 9.517, 3.651], [8.445, 0.511, 9.938], [10.479, 3.034, 6.32], [5.951, 10.56, 1.555], [4.52, 4.117, 9.414], [7.05, 1.404, 6.424], [5.918, 7.063, 3.529], [9.889, 8.45, 8.769], [8.106, 7.493, 0.671], [1.074, 5.202, 4.293], [2.736, 2.122, 7.019], [2.316, 9.146, 8.496], [4.11, 9.807, 5.786], [2.92, 8.553, 2.809], [2.982, 1.361, 1.099], [0.626, 5.999, 0.989]]}}, "structure_relaxed_by_dft": {"cubic_cell_side_angstrom": 10.767, "positions_angstrom": {"Nb": [[4.338, 2.281, 4.137], [7.425, 4.018, 0.839], [0.433, 2.718, 10.154], [7.381, 7.584, 6.732]], "O": [[5.758, 4.212, 1.492], [6.252, 7.509, 10.587], [1.753, 7.718, 1.204], [0.55, 7.08, 8.357], [8.854, 9.233, 10.411], [7.149, 3.415, 6.997], [1.108, 2.939, 8.054], [4.077, 9.508, 9.549], [9.583, 2.32, 9.446], [4.832, 6.225, 5.297], [3.024, 0.078, 7.608], [4.113, 2.235, 8.615], [4.686, 8.76, 4.129], [4.219, 9.327, 1.388], [10.295, 5.782, 2.582], [1.564, 3.509, 5.469], [9.948, 4.119, 4.697], [10.334, 6.616, 4.997], [4.189, 4.049, 3.65], [7.646, 5.751, 6.336], [7.757, 2.148, 0.566], [0.793, 9.343, 9.792], [7.602, 7.725, 4.669], [4.234, 3.154, 6.061], [3.326, 3.251, 0.455], [9.926, 0.469, 0.785], [5.642, 8.238, 6.92], [8.427, 3.76, 2.474], [2.952, 8.312, 6.588], [2.45, 2.021, 2.98], [1.837, 6.048, 6.222], [4.318, 6.833, 2.19], [6.998, 1.084, 8.462], [7.592, 6.351, 2.226], [9.061, 1.691, 6.558], [8.353, 5.344, 10.557], [8.076, 7.018, 8.515], [0.88, 4.711, 10.092], [4.697, 1.017, 0.197], [1.947, 7.112, 3.906], [6.528, 3.868, 9.67], [5.404, 0.225, 6.716], [9.459, 8.598, 2.167], [6.615, 10.4, 10.457], [3.274, 7.321, 8.907], [0.61, 9.28, 7.139], [6.736, 5.148, 4.066], [6.189, 2.377, 4.718], [10.138, 7.268, 0.021], [2.243, 9.586, 4.545], [10.372, 9.493, 4.625], [3.269, 0.99, 5.174], [10.716, 3.031, 1.155], [10.267, 1.285, 3.733], [5.521, 5.349, 7.821], [4.799, 1.038, 2.755], [4.006, 5.655, 10.654], [7.936, 10.561, 5.38], [6.766, 8.752, 2.363], [7.738, 0.358, 2.595], [9.491, 10.52, 8.379], [0.795, 1.096, 6.072], [9.847, 4.555, 7.635], [1.642, 10.317, 2.113], [8.934, 8.625, 6.827], [1.893, 4.959, 2.37], [3.062, 4.741, 8.078], [1.633, 1.274, 10.375]], "Zr": [[7.821, 4.883, 8.367], [1.034, 5.234, 8.056], [1.364, 0.642, 4.036], [3.855, 6.468, 7.081], [3.789, 4.776, 1.741], [9.869, 10.578, 6.37], [5.096, 0.424, 9.011], [9.234, 1.874, 2.165], [5.893, 4.428, 5.724], [0.95, 8.027, 5.484], [8.753, 5.609, 3.902], [4.361, 7.732, 10.711], [0.079, 9.372, 0.904], [8.369, 9.479, 3.652], [8.422, 0.517, 9.92], [10.475, 3.015, 6.301], [5.953, 10.545, 1.561], [4.513, 4.099, 9.401], [7.035, 1.406, 6.406], [5.903, 7.042, 3.509], [9.869, 8.436, 8.747], [8.094, 7.474, 0.647], [1.074, 5.185, 4.285], [2.733, 2.108, 7.017], [2.3, 9.114, 8.478], [4.102, 9.775, 5.783], [2.914, 8.546, 2.811], [2.982, 1.315, 1.104], [0.626, 5.979, 0.98]]}}, "run_times": ["melt and quench on the learned potential PET-MAD-S 1.6 (with VASP's single points, to correct its pressure), 6 runs (97 to 101 atoms): 8,192 to 9,155 s each on 4 vCPUs (AMD EPYC).", "r²SCAN+rVV10 relaxation in VASP, 6 runs (97 to 101 atoms): 340 to 525 s each on 16 vCPUs (AMD EPYC).", "r²SCAN response to a field in VASP, 4 runs (97 to 100 atoms): 1,529 to 2,640 s each on 16 vCPUs (AMD EPYC).", "r²SCAN+rVV10 force constants in VASP, 4 runs (97 to 100 atoms): 465 to 1,065 s each on 16 vCPUs (AMD EPYC, Intel Xeon).", "r²SCAN+rVV10 elastic constants in VASP, 6 runs (97 to 101 atoms): 803 to 1,331 s each on 16 vCPUs (AMD EPYC, Intel Xeon).", "HSE06 levels in VASP, 4 runs (97 to 100 atoms): 183 to 360 s each on 16 vCPUs (AMD EPYC, Intel Xeon).", "r²SCAN optical spectrum in VASP, 4 runs (97 to 100 atoms): 778 to 1,166 s each on 16 vCPUs (AMD EPYC)."]}